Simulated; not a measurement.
{"series": "A dangling bond takes a halogen from a molecule (the surface: Si(111), with one F on each top Si atom; the site: 1; the atom's end groups: none; the atom's bonds to the solid: 3)", "what_changes": "the etchant", "about": "These values are gathered from the members' own records, and the series may have further members that aren't given here. A pair of members is compared in the methods that have both. The methods disagree on it if two put it in opposite orders, each by more than any stated margin, and it's otherwise too close to tell if one is within that margin. Signs are counted likewise. A percentage is null where the mean size is within the margin. Agreement between methods doesn't show that they're right.", "quantities": [{"quantity": "the barrier from the lowest earlier minimum on the surface to the saddle, in eV", "methods_and_checks": [{"for": ["BCl₃", "Br₂", "CCl₄", "CF₃I", "CF₄", "CHF₃", "CH₂F₂", "CH₃Cl", "CH₃F", "COF₂", "C₂F₆", "FNO", "HBr", "HCl", "IF₅", "NF₃", "PF₅", "SF₄", "SF₆", "XeF₂"], "about": "Plane-wave PAW DFT on slabs in the DFT code, with no zero-point terms. A learned potential proposed the structures, r²SCAN+rVV10 converged them, and any other method is a single point on those. For five abstractions of H from silanes and germane by H or Br atoms in the gas, whose measured activation energies are 0.03 to 0.22 eV, r²SCAN+rVV10 and HSE06-D3(BJ) gave no barrier, and CCSD(T) on r²SCAN+rVV10's paths was 67% too low, so all missed our mark. RPBE has no dispersion term, so can put a state that dispersion binds, as it does a large adsorbed molecule, far too high. The methods' agreement is therefore also counted without it. A value “on a cluster” is a hybrid's on the slab, corrected to the named method on a cluster that is cut from it, and so isn't independent of that hybrid's."}, {"for": ["ClF₃", "Cl₂", "F₂", "HF"], "about": "Plane-wave PAW DFT on slabs in the DFT code, with no zero-point terms. A learned potential proposed the structures, r²SCAN+rVV10 converged them, and any other method is a single point on those. For five abstractions of H from silanes and germane by H or Br atoms in the gas, whose measured activation energies are 0.03 to 0.22 eV, r²SCAN+rVV10 and HSE06-D3(BJ) gave no barrier, and CCSD(T) on r²SCAN+rVV10's paths was 67% too low, so all missed our mark. RPBE has no dispersion term, so can put a state that dispersion binds, as it does a large adsorbed molecule, far too high. The methods' agreement is therefore also counted without it."}]}, {"quantity": "the largest rise on the whole way from the reactants to the products, any desorption included, in eV"}, {"quantity": "the saddle's energy from the gas, in eV", "methods_and_checks": [{"for": ["BCl₃", "Br₂", "CCl₄", "CF₃I", "CF₄", "CHF₃", "CH₂F₂", "CH₃Cl", "CH₃F", "COF₂", "C₂F₆", "FNO", "HBr", "HCl", "IF₅", "NF₃", "PF₅", "SF₄", "SF₆", "XeF₂"], "about": "Plane-wave PAW DFT on slabs in the DFT code, with no zero-point terms. A learned potential proposed the structures, r²SCAN+rVV10 converged them, and any other method is a single point on those. For five abstractions of H from silanes and germane by H or Br atoms in the gas, whose measured activation energies are 0.03 to 0.22 eV, r²SCAN+rVV10 and HSE06-D3(BJ) gave no barrier, and CCSD(T) on r²SCAN+rVV10's paths was 67% too low, so all missed our mark. RPBE has no dispersion term, so can put a state that dispersion binds, as it does a large adsorbed molecule, far too high. The methods' agreement is therefore also counted without it. A value “on a cluster” is a hybrid's on the slab, corrected to the named method on a cluster that is cut from it, and so isn't independent of that hybrid's."}, {"for": ["ClF₃", "Cl₂", "F₂", "HF"], "about": "Plane-wave PAW DFT on slabs in the DFT code, with no zero-point terms. A learned potential proposed the structures, r²SCAN+rVV10 converged them, and any other method is a single point on those. For five abstractions of H from silanes and germane by H or Br atoms in the gas, whose measured activation energies are 0.03 to 0.22 eV, r²SCAN+rVV10 and HSE06-D3(BJ) gave no barrier, and CCSD(T) on r²SCAN+rVV10's paths was 67% too low, so all missed our mark. RPBE has no dispersion term, so can put a state that dispersion binds, as it does a large adsorbed molecule, far too high. The methods' agreement is therefore also counted without it."}]}, {"quantity": "the adsorption energy, in eV", "methods_and_checks": [{"for": ["BCl₃", "Br₂", "CCl₄", "CF₃I", "CF₄", "CHF₃", "CH₂F₂", "CH₃Cl", "CH₃F", "COF₂", "C₂F₆", "HBr", "HCl", "IF₅", "NF₃", "PF₅", "SF₄", "SF₆", "XeF₂"], "about": "Plane-wave PAW DFT on slabs in the DFT code, with no zero-point terms. A learned potential proposed the structures, r²SCAN+rVV10 converged them, and any other method is a single point on those. For five abstractions of H from silanes and germane by H or Br atoms in the gas, whose measured activation energies are 0.03 to 0.22 eV, r²SCAN+rVV10 and HSE06-D3(BJ) gave no barrier, and CCSD(T) on r²SCAN+rVV10's paths was 67% too low, so all missed our mark. RPBE has no dispersion term, so can put a state that dispersion binds, as it does a large adsorbed molecule, far too high. The methods' agreement is therefore also counted without it. A value “on a cluster” is a hybrid's on the slab, corrected to the named method on a cluster that is cut from it, and so isn't independent of that hybrid's."}, {"for": ["Cl₂"], "about": "Plane-wave PAW DFT on slabs in the DFT code, with no zero-point terms. A learned potential proposed the structures, r²SCAN+rVV10 converged them, and any other method is a single point on those. For five abstractions of H from silanes and germane by H or Br atoms in the gas, whose measured activation energies are 0.03 to 0.22 eV, r²SCAN+rVV10 and HSE06-D3(BJ) gave no barrier, and CCSD(T) on r²SCAN+rVV10's paths was 67% too low, so all missed our mark. RPBE has no dispersion term, so can put a state that dispersion binds, as it does a large adsorbed molecule, far too high. The methods' agreement is therefore also counted without it."}], "members": [{"member": "BCl₃", "note": "Its own record lists a doubt.", "r²SCAN+rVV10": -0.29, "CCSD(T) on a cluster": -0.31, "HSE06-D3(BJ)": -0.35, "rev-vdW-DF2": -0.28, "RPBE": 0.14, "ωB97M-V on a cluster": -0.31}, {"member": "Br₂", "note": "Its own record lists a doubt.", "r²SCAN+rVV10": -0.4, "CCSD(T) on a cluster": -0.42, "HSE06-D3(BJ)": -0.49, "rev-vdW-DF2": -0.39, "RPBE": 0.12, "ωB97M-V on a cluster": -0.44}, {"member": "CCl₄", "note": "Its own record lists a doubt.", "r²SCAN+rVV10": -0.47, "CCSD(T) on a cluster": -0.44, "HSE06-D3(BJ)": -0.51, "rev-vdW-DF2": -0.43, "RPBE": 0.29, "ωB97M-V on a cluster": -0.47}, {"member": "CF₃I", "note": "Its own record lists a doubt.", "r²SCAN+rVV10": -0.39, "CCSD(T) on a cluster": -0.35, "HSE06-D3(BJ)": -0.44, "rev-vdW-DF2": -0.38, "RPBE": 0.13, "ωB97M-V on a cluster": -0.38}, {"member": "CF₄", "note": "Its own record lists a doubt.", "r²SCAN+rVV10": -0.18, "CCSD(T) on a cluster": -0.11, "HSE06-D3(BJ)": -0.12, "rev-vdW-DF2": -0.13, "RPBE": 0.13, "ωB97M-V on a cluster": -0.11}, {"member": "CHF₃", "note": "Its own record lists a doubt.", "r²SCAN+rVV10": -0.23, "CCSD(T) on a cluster": -0.16, "HSE06-D3(BJ)": -0.17, "rev-vdW-DF2": -0.18, "RPBE": 0.11, "ωB97M-V on a cluster": -0.17}, {"member": "CH₂F₂", "note": "Its own record lists a doubt. One of its states has partly filled levels, and so no true spin state.", "r²SCAN+rVV10": -0.26, "CCSD(T) on a cluster": -0.21, "HSE06-D3(BJ)": -0.22, "rev-vdW-DF2": -0.22, "RPBE": 0.05, "ωB97M-V on a cluster": -0.22}, {"member": "CH₃Cl", "note": "Its own record lists a doubt.", "r²SCAN+rVV10": -0.33, "CCSD(T) on a cluster": -0.3, "HSE06-D3(BJ)": -0.35, "rev-vdW-DF2": -0.33, "RPBE": 0.04, "ωB97M-V on a cluster": -0.32}, {"member": "CH₃F", "note": "Its own record lists a doubt. One of its states has partly filled levels, and so no true spin state.", "r²SCAN+rVV10": -0.29, "CCSD(T) on a cluster": -0.22, "HSE06-D3(BJ)": -0.24, "rev-vdW-DF2": -0.26, "RPBE": 0.08, "ωB97M-V on a cluster": -0.25}, {"member": "COF₂", "note": "Its own record lists a doubt.", "r²SCAN+rVV10": -0.29, "CCSD(T) on a cluster": -0.23, "HSE06-D3(BJ)": -0.25, "rev-vdW-DF2": -0.23, "RPBE": 0.09, "ωB97M-V on a cluster": -0.24}, {"member": "Cl₂", "note": "Its own record lists a doubt. Its path starts with one bond already parted, for which no saddle was located. One of its states has partly filled levels, and so no true spin state.", "r²SCAN+rVV10": -0.31, "HSE06-D3(BJ)": -0.32, "rev-vdW-DF2": -0.28, "RPBE": 0.18}, {"member": "C₂F₆", "note": "Its own record lists a doubt.", "r²SCAN+rVV10": -0.26, "CCSD(T) on a cluster": -0.18, "HSE06-D3(BJ)": -0.2, "rev-vdW-DF2": -0.2, "RPBE": 0.18, "ωB97M-V on a cluster": -0.2}, {"member": "HBr", "note": "Its own record lists a doubt.", "r²SCAN+rVV10": -0.27, "CCSD(T) on a cluster": -0.26, "HSE06-D3(BJ)": -0.33, "rev-vdW-DF2": -0.29, "RPBE": 0.01, "ωB97M-V on a cluster": -0.29}, {"member": "HCl", "note": "Its own record lists a doubt.", "r²SCAN+rVV10": -0.24, "CCSD(T) on a cluster": -0.22, "HSE06-D3(BJ)": -0.27, "rev-vdW-DF2": -0.24, "RPBE": 0.01, "ωB97M-V on a cluster": -0.25}, {"member": "IF₅", "note": "Its own record lists a doubt.", "r²SCAN+rVV10": -0.39, "CCSD(T) on a cluster": -0.34, "HSE06-D3(BJ)": -0.39, "rev-vdW-DF2": -0.32, "RPBE": 0.18, "ωB97M-V on a cluster": -0.36}, {"member": "NF₃", "note": "Its own record lists a doubt.", "r²SCAN+rVV10": -0.22, "CCSD(T) on a cluster": -0.12, "HSE06-D3(BJ)": -0.13, "rev-vdW-DF2": -0.16, "RPBE": 0.19, "ωB97M-V on a cluster": -0.13}, {"member": "PF₅", "note": "Its own record lists a doubt.", "r²SCAN+rVV10": -0.27, "CCSD(T) on a cluster": -0.21, "HSE06-D3(BJ)": -0.24, "rev-vdW-DF2": -0.19, "RPBE": 0.22, "ωB97M-V on a cluster": -0.22}, {"member": "SF₄", "note": "Its own record lists a doubt.", "r²SCAN+rVV10": -0.36, "CCSD(T) on a cluster": -0.28, "HSE06-D3(BJ)": -0.3, "rev-vdW-DF2": -0.29, "RPBE": 0.18, "ωB97M-V on a cluster": -0.29}, {"member": "SF₆", "note": "Its own record lists a doubt.", "r²SCAN+rVV10": -0.22, "CCSD(T) on a cluster": -0.17, "HSE06-D3(BJ)": -0.19, "rev-vdW-DF2": -0.16, "RPBE": 0.13, "ωB97M-V on a cluster": -0.17}, {"member": "XeF₂", "note": "Its own record lists a doubt.", "r²SCAN+rVV10": -0.26, "CCSD(T) on a cluster": -0.16, "HSE06-D3(BJ)": -0.18, "rev-vdW-DF2": -0.17, "RPBE": 0.29, "ωB97M-V on a cluster": -0.17}], "agreement": {"margin": 0.03, "all methods but CCSD(T) on a cluster and RPBE and ωB97M-V on a cluster": {"on_each_member's_sign": {"agree": 20, "disagree": 0}, "on_each_pair's_order": {"agree": 116, "disagree": 1, "too_close_to_tell": 73}}, "all methods": {"on_each_member's_sign": {"agree": 0, "disagree": 18, "too_close_to_tell": 2}, "on_each_pair's_order": {"agree": 40, "disagree": 73, "too_close_to_tell": 77}}, "HSE06-D3(BJ) against r²SCAN+rVV10": {"on_each_member's_sign": {"agree": 20, "disagree": 0}, "on_each_pair's_order": {"agree": 124, "disagree": 1, "too_close_to_tell": 65}, "mean_difference": 0.012, "mean_absolute_difference_as_percent_of_the_mean_size": 16.2, "mean_absolute_difference_in_changes_between_members_as_percent_of_their_mean_size": 75.0}, "rev-vdW-DF2 against r²SCAN+rVV10": {"on_each_member's_sign": {"agree": 20, "disagree": 0}, "on_each_pair's_order": {"agree": 122, "disagree": 0, "too_close_to_tell": 68}, "mean_difference": 0.04, "mean_absolute_difference_as_percent_of_the_mean_size": 14.2, "mean_absolute_difference_in_changes_between_members_as_percent_of_their_mean_size": 42.5}, "RPBE against r²SCAN+rVV10": {"on_each_member's_sign": {"agree": 0, "disagree": 18, "too_close_to_tell": 2}, "on_each_pair's_order": {"agree": 42, "disagree": 66, "too_close_to_tell": 82}, "mean_difference": 0.434, "mean_absolute_difference_as_percent_of_the_mean_size": 146.4, "mean_absolute_difference_in_changes_between_members_as_percent_of_their_mean_size": 167.6}, "CCSD(T) on a cluster against r²SCAN+rVV10": {"on_each_member's_sign": {"agree": 19, "disagree": 0}, "on_each_pair's_order": {"agree": 113, "disagree": 0, "too_close_to_tell": 58}, "mean_difference": 0.0489, "mean_absolute_difference_as_percent_of_the_mean_size": 18.0, "mean_absolute_difference_in_changes_between_members_as_percent_of_their_mean_size": 46.5}, "ωB97M-V on a cluster against r²SCAN+rVV10": {"on_each_member's_sign": {"agree": 19, "disagree": 0}, "on_each_pair's_order": {"agree": 113, "disagree": 0, "too_close_to_tell": 58}, "mean_difference": 0.0332, "mean_absolute_difference_as_percent_of_the_mean_size": 14.4, "mean_absolute_difference_in_changes_between_members_as_percent_of_their_mean_size": 52.8}}}, {"quantity": "the reaction energy, in eV", "methods_and_checks": [{"for": ["BCl₃", "Br₂", "CCl₄", "CF₃I", "CF₄", "CHF₃", "CH₂F₂", "CH₃Cl", "CH₃F", "COF₂", "C₂F₆", "FNO", "HBr", "HCl", "IF₅", "NF₃", "PF₅", "SF₄", "SF₆", "XeF₂"], "about": "Plane-wave PAW DFT on slabs in the DFT code, with no zero-point terms. A learned potential proposed the structures, r²SCAN+rVV10 converged them, and any other method is a single point on those. For five abstractions of H from silanes and germane by H or Br atoms in the gas, whose measured activation energies are 0.03 to 0.22 eV, r²SCAN+rVV10 and HSE06-D3(BJ) gave no barrier, and CCSD(T) on r²SCAN+rVV10's paths was 67% too low, so all missed our mark. RPBE has no dispersion term, so can put a state that dispersion binds, as it does a large adsorbed molecule, far too high. The methods' agreement is therefore also counted without it. A value “on a cluster” is a hybrid's on the slab, corrected to the named method on a cluster that is cut from it, and so isn't independent of that hybrid's."}, {"for": ["ClF₃", "Cl₂", "F₂", "HF"], "about": "Plane-wave PAW DFT on slabs in the DFT code, with no zero-point terms. A learned potential proposed the structures, r²SCAN+rVV10 converged them, and any other method is a single point on those. For five abstractions of H from silanes and germane by H or Br atoms in the gas, whose measured activation energies are 0.03 to 0.22 eV, r²SCAN+rVV10 and HSE06-D3(BJ) gave no barrier, and CCSD(T) on r²SCAN+rVV10's paths was 67% too low, so all missed our mark. RPBE has no dispersion term, so can put a state that dispersion binds, as it does a large adsorbed molecule, far too high. The methods' agreement is therefore also counted without it."}], "members": [{"member": "BCl₃", "note": "Its own record lists a doubt.", "r²SCAN+rVV10": 0.85, "CCSD(T) on a cluster": 0.92, "HSE06-D3(BJ)": 0.93, "rev-vdW-DF2": 0.92, "RPBE": 1.05, "ωB97M-V on a cluster": 0.96}, {"member": "Br₂", "note": "Its own record lists a doubt.", "r²SCAN+rVV10": -1.4, "CCSD(T) on a cluster": -1.57, "HSE06-D3(BJ)": -1.43, "rev-vdW-DF2": -1.22, "RPBE": -1.01, "ωB97M-V on a cluster": -1.63}, {"member": "CCl₄", "note": "Its own record lists a doubt.", "r²SCAN+rVV10": -1.39, "CCSD(T) on a cluster": -1.23, "HSE06-D3(BJ)": -1.33, "rev-vdW-DF2": -1.21, "RPBE": -1.18, "ωB97M-V on a cluster": -1.3}, {"member": "CF₃I", "note": "Its own record lists a doubt.", "r²SCAN+rVV10": -0.65, "CCSD(T) on a cluster": -0.67, "HSE06-D3(BJ)": -0.75, "rev-vdW-DF2": -0.51, "RPBE": -0.32, "ωB97M-V on a cluster": -0.66}, {"member": "CF₄", "note": "Its own record lists a doubt.", "r²SCAN+rVV10": -0.2, "CCSD(T) on a cluster": -0.11, "HSE06-D3(BJ)": -0.04, "rev-vdW-DF2": -0.17, "RPBE": -0.18, "ωB97M-V on a cluster": -0.1}, {"member": "CHF₃", "note": "Its own record lists a doubt.", "r²SCAN+rVV10": -0.29, "CCSD(T) on a cluster": -0.21, "HSE06-D3(BJ)": -0.12, "rev-vdW-DF2": -0.21, "RPBE": -0.19, "ωB97M-V on a cluster": -0.22}, {"member": "CH₂F₂", "note": "Its own record lists a doubt. One of its states has partly filled levels, and so no true spin state.", "r²SCAN+rVV10": -0.58, "CCSD(T) on a cluster": -0.5, "HSE06-D3(BJ)": -0.38, "rev-vdW-DF2": -0.42, "RPBE": -0.38, "ωB97M-V on a cluster": -0.51}, {"member": "CH₃Cl", "note": "Its own record lists a doubt.", "r²SCAN+rVV10": -0.55, "CCSD(T) on a cluster": -0.47, "HSE06-D3(BJ)": -0.4, "rev-vdW-DF2": -0.33, "RPBE": -0.17, "ωB97M-V on a cluster": -0.49}, {"member": "CH₃F", "note": "Its own record lists a doubt. One of its states has partly filled levels, and so no true spin state.", "r²SCAN+rVV10": -0.96, "CCSD(T) on a cluster": -0.88, "HSE06-D3(BJ)": -0.7, "rev-vdW-DF2": -0.7, "RPBE": -0.65, "ωB97M-V on a cluster": -0.85}, {"member": "COF₂", "note": "Its own record lists a doubt.", "r²SCAN+rVV10": -0.42, "CCSD(T) on a cluster": -0.47, "HSE06-D3(BJ)": -0.25, "rev-vdW-DF2": -0.4, "RPBE": -0.36, "ωB97M-V on a cluster": -0.42}, {"member": "ClF₃", "note": "Its own record lists a doubt. One of its states has partly filled levels, and so no true spin state.", "r²SCAN+rVV10": -3.63, "HSE06-D3(BJ)": -3.55, "rev-vdW-DF2": -3.52, "RPBE": -3.48}, {"member": "Cl₂", "note": "Its own record lists a doubt. One of its states has partly filled levels, and so no true spin state.", "r²SCAN+rVV10": -1.61, "HSE06-D3(BJ)": -1.58, "rev-vdW-DF2": -1.39, "RPBE": -1.22}, {"member": "C₂F₆", "note": "Its own record lists a doubt.", "r²SCAN+rVV10": -0.4, "CCSD(T) on a cluster": -0.31, "HSE06-D3(BJ)": -0.26, "rev-vdW-DF2": -0.35, "RPBE": -0.38, "ωB97M-V on a cluster": -0.32}, {"member": "FNO", "note": "Its own record lists a doubt.", "r²SCAN+rVV10": -2.8, "CCSD(T) on a cluster": -3.16, "HSE06-D3(BJ)": -2.89, "rev-vdW-DF2": -2.52, "RPBE": -2.41, "ωB97M-V on a cluster": -3.13}, {"member": "F₂", "note": "Its own record lists a doubt. One of its states has partly filled levels, and so no true spin state.", "r²SCAN+rVV10": -4.05, "HSE06-D3(BJ)": -4.05, "rev-vdW-DF2": -3.58, "RPBE": -3.53}, {"member": "HBr", "note": "Its own record lists a doubt.", "r²SCAN+rVV10": 0.29, "CCSD(T) on a cluster": 0.27, "HSE06-D3(BJ)": 0.22, "rev-vdW-DF2": 0.41, "RPBE": 0.64, "ωB97M-V on a cluster": 0.21}, {"member": "HCl", "note": "Its own record lists a doubt.", "r²SCAN+rVV10": 0.38, "CCSD(T) on a cluster": 0.39, "HSE06-D3(BJ)": 0.35, "rev-vdW-DF2": 0.49, "RPBE": 0.68, "ωB97M-V on a cluster": 0.31}, {"member": "HF", "note": "Its own record lists a doubt.", "r²SCAN+rVV10": 0.23, "HSE06-D3(BJ)": 0.35, "rev-vdW-DF2": 0.38, "RPBE": 0.48}, {"member": "IF₅", "note": "Its own record lists a doubt.", "r²SCAN+rVV10": -1.68, "CCSD(T) on a cluster": -1.6, "HSE06-D3(BJ)": -1.69, "rev-vdW-DF2": -1.89, "RPBE": -1.91, "ωB97M-V on a cluster": -1.78}, {"member": "NF₃", "note": "Its own record lists a doubt.", "r²SCAN+rVV10": -3.16, "CCSD(T) on a cluster": -3.24, "HSE06-D3(BJ)": -3.09, "rev-vdW-DF2": -2.95, "RPBE": -2.9, "ωB97M-V on a cluster": -3.22}, {"member": "PF₅", "note": "Its own record lists a doubt.", "r²SCAN+rVV10": -0.14, "CCSD(T) on a cluster": 0.06, "HSE06-D3(BJ)": -0.05, "rev-vdW-DF2": -0.29, "RPBE": -0.35, "ωB97M-V on a cluster": -0.09}, {"member": "SF₄", "note": "Its own record lists a doubt.", "r²SCAN+rVV10": -1.6, "CCSD(T) on a cluster": -1.59, "HSE06-D3(BJ)": -1.53, "rev-vdW-DF2": -1.65, "RPBE": -1.66, "ωB97M-V on a cluster": -1.61}, {"member": "SF₆", "note": "Its own record lists a doubt.", "r²SCAN+rVV10": -1.36, "CCSD(T) on a cluster": -1.14, "HSE06-D3(BJ)": -1.23, "rev-vdW-DF2": -1.54, "RPBE": -1.64, "ωB97M-V on a cluster": -1.28}, {"member": "XeF₂", "note": "Its own record lists a doubt.", "r²SCAN+rVV10": -3.15, "CCSD(T) on a cluster": -3.09, "HSE06-D3(BJ)": -3.14, "rev-vdW-DF2": -2.9, "RPBE": -2.86, "ωB97M-V on a cluster": -3.37}], "agreement": {"margin": 0.03, "all methods but CCSD(T) on a cluster and RPBE and ωB97M-V on a cluster": {"on_each_member's_sign": {"agree": 24, "disagree": 0}, "on_each_pair's_order": {"agree": 260, "disagree": 10, "too_close_to_tell": 6}}, "all methods": {"on_each_member's_sign": {"agree": 23, "disagree": 1}, "on_each_pair's_order": {"agree": 243, "disagree": 17, "too_close_to_tell": 16}}, "HSE06-D3(BJ) against r²SCAN+rVV10": {"on_each_member's_sign": {"agree": 24, "disagree": 0}, "on_each_pair's_order": {"agree": 266, "disagree": 2, "too_close_to_tell": 8}, "mean_difference": 0.0692, "mean_absolute_difference_as_percent_of_the_mean_size": 7.3, "mean_absolute_difference_in_changes_between_members_as_percent_of_their_mean_size": 7.3}, "rev-vdW-DF2 against r²SCAN+rVV10": {"on_each_member's_sign": {"agree": 24, "disagree": 0}, "on_each_pair's_order": {"agree": 262, "disagree": 5, "too_close_to_tell": 9}, "mean_difference": 0.113, "mean_absolute_difference_as_percent_of_the_mean_size": 12.3, "mean_absolute_difference_in_changes_between_members_as_percent_of_their_mean_size": 11.4}, "RPBE against r²SCAN+rVV10": {"on_each_member's_sign": {"agree": 24, "disagree": 0}, "on_each_pair's_order": {"agree": 250, "disagree": 10, "too_close_to_tell": 16}, "mean_difference": 0.181, "mean_absolute_difference_as_percent_of_the_mean_size": 18.6, "mean_absolute_difference_in_changes_between_members_as_percent_of_their_mean_size": 16.0}, "CCSD(T) on a cluster against r²SCAN+rVV10": {"on_each_member's_sign": {"agree": 19, "disagree": 1}, "on_each_pair's_order": {"agree": 179, "disagree": 1, "too_close_to_tell": 10}, "mean_difference": 0.0305, "mean_absolute_difference_as_percent_of_the_mean_size": 9.0, "mean_absolute_difference_in_changes_between_members_as_percent_of_their_mean_size": 10.7}, "ωB97M-V on a cluster against r²SCAN+rVV10": {"on_each_member's_sign": {"agree": 20, "disagree": 0}, "on_each_pair's_order": {"agree": 183, "disagree": 0, "too_close_to_tell": 7}, "mean_difference": -0.0145, "mean_absolute_difference_as_percent_of_the_mean_size": 8.7, "mean_absolute_difference_in_changes_between_members_as_percent_of_their_mean_size": 10.8}}}]}